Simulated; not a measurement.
{"formula": "Co4PdIn5", "space_group": "P4/mmm", "property": "plasma frequency and Fermi velocity", "method": {"name": "r²SCAN", "program": "The DFT code and BoltzTraP2 26.3.1", "known_error": "In our tests on 28 metals, its plasma frequencies missed the measured ones by 13% in the median and were mostly too high, most of all in the magnets Fe and FeSn, at 1.7 and 2.6 times the measured."}, "notes": ["BoltzTraP2 interpolated the bands from 5572 irreducible k-points. The sums over the Fermi surface are at 300 K, without spin–orbit coupling, averaged over magnetic domains. The plasma frequency is Drude's, unscreened. All electrons are taken to have one mean free path λ, which isn't calculated. Correlations that make electrons heavier are left out.", "These are the figures of the magnetic order that is given, and can change much with that order.", "The remaining notes are on the crystal's structure and ground state.", "r²SCAN puts the magnetic metals Cr, Fe and Co too low in energy beside many of their compounds, so one that has been made can seem unstable, most of all where that element is among its competing phases.", "r²SCAN can give a metal moments that are too large, or that the real one lacks, and can choose the wrong order."], "caution": "The crystal's structure or ground state is in some doubt; see the notes after the results.", "structure": {"cell": {"a": 3.145, "c": 15.904}, "sites": [["Pd", "1a", 0, 0, 0], ["Co", "2g", 0, 0, 0.2055], ["Co", "2g", 0, 0, 0.4029], ["In", "1d", 0.5, 0.5, 0.5], ["In", "2h", 0.5, 0.5, 0.1089], ["In", "2h", 0.5, 0.5, 0.3045]], "relaxed_in": "r²SCAN", "starting_structure": "a guess, made by putting other elements into a known structure and scaling its cell"}, "values": {"plasma_frequency_eV": 2.91, "rms_fermi_velocity_1e5_m_per_s": 3.33, "resistivity_times_mean_free_path_1e-16_ohm_m2": 21.7, "lowest_plasma_frequency_eV": 2.29, "highest_plasma_frequency_eV": 3.18, "resistivity_times_mean_free_path_along_best_axis_1e-16_ohm_m2": 18.3, "resistivity_times_mean_free_path_along_worst_axis_1e-16_ohm_m2": 34.5}, "ground_state": {"method": "r²SCAN", "program": "dft", "energy_above_hull_meV_per_atom": 187, "magnetic_order": "antiferromagnetic"}, "notes_on_the_results": {"notes": ["The plasma frequency is 3.18 eV in the ab plane and 2.29 along c, with a root mean square of 2.91. On their own k-mesh, these sums have 0.46 states per eV and atom at the Fermi level.", "The resistivity times λ is 18.3 × 10⁻¹⁶ Ω m² in the ab plane and 34.5 along c, with a harmonic mean of 21.7.", "The remaining notes are on the crystal's structure and ground state.", "In its magnetic order, a distortion strains the crystal by up to 1.5%, which is averaged out in the structure that is given."]}, "run_times": {"this_property": ["r²SCAN single point with band energies, 32 runs (20 atoms, 288 k-points, spin-polarised): from 45 s (bands at 57 k-points) to 2.5 min (bands at 371 k-points) on 16 vCPUs (AMD EPYC), summing to 59 min.", "BoltzTraP2, band interpolation and Boltzmann transport, 5 runs (20 atoms, 20 bands): from 4 s (57 irreducible k-points) to 29 s (2,126 irreducible k-points) on 4 vCPUs (AMD EPYC), summing to 49 s.", "BoltzTraP2, band interpolation and Boltzmann transport (20 atoms, 20 bands, 5,572 irreducible k-points): 99 s on 32 vCPUs (Intel Xeon).", "Together these used 17 vCPU-hours."]}}